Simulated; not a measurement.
{"formula": "SrP4", "space_group": "P2_1/c", "property": "refractive index and optical absorption", "method": {"name": "r²SCAN+rVV10 by independent particles, moved to HSE06's gap, without excitons, local fields, phonons or spin–orbit coupling", "program": "dft", "known_error": "In our tests on 54 crystals with direct gaps over 1.2 eV, it missed the refractive index measured below the gap by 3% on average, while Abbe numbers were about a quarter too high, and absorption near the edge was often only half the measured."}, "notes": ["Coordinates of k are in the reciprocal axes of the conventional cell."], "caution": "Some of these results are doubtful; see the notes after them.", "values": {"refractive_index_at_long_wavelengths": 2.81, "electronic_permittivity": 7.91, "refractive_index_at_589_nm": 3.27, "refractive_index_at_589_nm_by_polarisation": {"at 24° from a": 2.78, "at 16° from c": 3.41, "along b": 3.58}, "birefringence_at_long_wavelengths": 0.304, "birefringence_at_589_nm": 0.801, "abbe_number": null, "onset_of_direct_absorption_at_1_per_μm_eV": 1.59, "onset_above_band_gap_eV": 0.74, "onset_of_direct_absorption_at_10_per_μm_eV": 2.37, "direct_absorption_at_589_nm_per_μm": 6.8, "efficiency_of_an_ideal_solar_cell_0.5_μm_thick_by_direct_absorption_percent": 13.8}, "structure": {"cell": {"a": 6.064, "b": 5.286, "c": 7.908, "beta": 98.25}, "sites": [["Sr", "2a", 0, 0, 0], ["P", "4e", 0.3051, 0.2032, 0.7635], ["P", "4e", 0.4076, 0.5907, 0.102]], "relaxed_in": "r²SCAN+rVV10", "starting_structure": "a calculated one from the Alexandria database"}, "ground_state": {"method": "r²SCAN+rVV10", "program": "dft", "energy_above_hull_meV_per_atom": 81, "magnetic_order": "none"}, "notes_on_the_results": {"notes": ["Every transition is moved up by 0.52 eV, which makes the least direct gap 1.31 eV, as in HSE06. The band gap in HSE06 is 0.85 eV, and without phonons nothing is absorbed between the two.", "The transition across r²SCAN+rVV10's least direct gap, at the zone-boundary point k = (0.5, 0, 0), is weak: its Kane energy 2|p|²/m is 0.24 eV, as a mean over polarisations. The first transition at that point whose mean Kane energy is 1 eV or more lies 0.88 eV higher.", "Some polarisation reaches 1 per μm at 1.41 eV, and at 1.73 eV all of them do, a spread of 0.33 eV. The first polarisation lies at 4° from a and the last perpendicular to the ab plane, 87° apart.", "Up to 8 eV, the mean ε₂, smoothed, has a peak of 9.4 at 6.5 eV.", "Light of 589 nm lies above the direct gap, so the index there is the real part of a complex one, which we haven't tested and which can change fast with the wavelength. The mean index rises by 0.1392 from 656 to 486 nm, for an Abbe number of 16.3, which doesn't count, since the crystal absorbs at or near those wavelengths.", "Sunlight (AM1.5G) offers 52.3 mA/cm² above the band gap of 0.85 eV, of which a film 500 nm thick on a mirror, with no reflection at its front, absorbs 27.5 by direct transitions. With only the radiative loss of a perfect absorber with that gap, a film's efficiency would be 13.8%. With so indirect a gap a real film also absorbs with a phonon's help, as silicon does, and could be far more efficient.", "The onsets share the error of HSE06's gap. In our tests on 27 semiconductors to which it gave under 1 eV, HSE06 missed the measured gap by 0.2 eV on average.", "The remaining notes are on the crystal's structure and ground state.", "In r²SCAN+rVV10, a gap as narrow as this crystal's is often half the real one, or less."]}, "run_times": {"this_property": ["HSE06 single point with band energies (10 atoms, 75 k-points, bands at 2 k-points): 14 s on 16 vCPUs (AMD EPYC).", "r²SCAN+rVV10 single point with independent-particle optics, 2 runs (10 atoms, 144 k-points): 31 s (1 k-point for the optics, 26 empty bands) and 5.5 min (57 empty bands) on 4 vCPUs (AMD EPYC).", "Together these used 28 vCPU-minutes."]}}